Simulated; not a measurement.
{"property": "binding energies and charge levels of a defect pair", "host": "zinc-blende GaAs", "formula": "GaAs", "space_group": "F-43m", "defect": "Si on a site of As next to Zn on a site of Ga", "symbol": "Si_As–Zn_Ga", "method": "The defects' values and the gaps are calculated by DFT, and not measured. The main ones are the hybrid HSE06's, with r²SCAN's beside them where those were obtained. The program is the DFT code, a plane-wave PAW code, at 420 eV, with one mean-value k-point in each supercell. In every functional the cell is held at r²SCAN's lattice, and the host's sites and the distances between them are r²SCAN's. At each charge r²SCAN relaxed many starts in the small cell (sites, bonds made or broken, spins and random moves), and the best of those in the main cell. HSE06 then relaxed the best few at the charges that might be stable, with further starts where a carrier might settle on one atom. In the main cell the lowest states' energies add r²SCAN's change from that k-point to a 2×2×2 mesh. Charged cells have Kumagai and Oba's correction (Phys. Rev. B 89, 195205), by our own code, with the static permittivity. Band edges are the perfect crystal's in the same functional, a hybrid's from a coarse mesh plus r²SCAN's change to a fine one, and they aren't shifted to the measured gap. A state's change to the 2×2×2 mesh is less sure where it holds a carrier weakly, since r²SCAN then leaves a level partly filled on that mesh. As a check of the size, r²SCAN's lowest structures were relaxed again in the large cell. There is no spin–orbit coupling, dispersion term or vibrational energy. Each run's spin is collinear and fixed. Open shells with no net spin were tried only on dangling bonds in a covalent crystal, or where some moments had turned over by themselves. Holes on separate anions were mostly tried only with parallel spins, so their net spin is undecided.", "known_error": "Against 60 measured levels of pairs, most of them in Si and none a deep one in an oxide, this method's HSE06 missed by 0.09 eV on average and by at most 0.42, so close levels or spins may be in the wrong order, and 14 of the 60 came out metastable or at or beyond a band's edge. Against 18 measured binding energies HSE06 missed by 0.21 eV on average and by at most 0.74, nearly always binding too strongly. Other functionals' values weren't checked against measurements. Levels in wide-gap oxides and nitrides are probably less sure, since they move with the share of exact exchange. The large cell moved about 95% of r²SCAN's levels and bindings by 0.09 eV or less, though it tends to move a layered host's further. Searching 61 defects again, with three times the random moves, found a lower state in HSE06 for 5 of them, by 0.2 to 0.5 eV, and at 7 of 183 stable charges.", "definitions": "The two parts are nearest neighbours of their kinds of site, and an interstitial lies beside its partner or on an atom beside it. A binding energy is the separate parts' energy less the pair's, so it's positive where they attract. At a fixed charge the parts share it in the cheapest way that their counted states allow, which may leave a hole (h⁺) or an electron (e⁻) to the crystal. At a given Fermi level each has its own stable charge, and electrons come and go at that level. A neutral defect is the lowest of its neutral state and its charged ones with their carriers given to the crystal, at the band's edge or self-trapped. Each charge has the lowest sites, shape and spin that were found for it, so a level may join states on unlike sites. Levels are thermodynamic. Stable charges, structures and unlabelled values are HSE06's. A level at or just beyond an edge is of a localised state, and may lie inside the real gap, above all where HSE06's is too narrow. Another functional's values are for the same charges, from its own valence band, and may lie outside its own gap. They're left out where no such state was obtained in it, or its lowest isn't counted. A state isn't counted if a carrier has over 30% of its weight spread on the far half of the atoms, so shallow, hydrogen-like levels are missing, and such a donor or acceptor shows as charged across the gap. Nor is one in which the host breaks down at an extreme charge, by joining its anions with more holes than the parts bring or by further atoms leaving their sites, though most that have a milder charge's shape do count, as do most pairs with v_O at +2. Such states weren't searched in full. A state's energy is its cell's less the perfect cell's, with its electrons exchanged at the valence band's top and no reservoir for its atoms. Its nearest atoms are in Å from its middle. An atom's moment is the spin in its share of the cell, which can be a neighbour's dangling bond's. A small v is a vacancy.", "notes_with_values_in_HSE06_unless_they_name_another_method": [], "band_gap_eV": {"HSE06": 1.35, "r2SCAN": 0.96}, "binding_energies": {"at_fixed_charge": [{"reaction": "Si_As(-1) + Zn_Ga(-1) + 2 h⁺ → Si_As–Zn_Ga(0)", "binding_eV": {"HSE06": 0.13}}, {"reaction": "Si_As(-1) + Zn_Ga(-1) + h⁺ → Si_As–Zn_Ga(-1)", "binding_eV": {"HSE06": -0.02}}, {"reaction": "Si_As(-1) + Zn_Ga(-1) → Si_As–Zn_Ga(-2)", "binding_eV": {"HSE06": -0.6, "r2SCAN": -0.56, "r2SCAN_in_the_large_cell": -0.56}}], "by_fermi_level_in_HSE06": [{"fermi_level": "the valence band's top", "reaction": "Si_As(-1) + Zn_Ga(-1) → Si_As–Zn_Ga(0) + 2 e⁻", "binding_eV": {"HSE06": 0.13}}, {"fermi_level": "mid-gap", "reaction": "Si_As(-1) + Zn_Ga(-1) → Si_As–Zn_Ga(-2)", "binding_eV": {"HSE06": -0.6}}, {"fermi_level": "the conduction band's bottom", "reaction": "Si_As(-1) + Zn_Ga(-1) → Si_As–Zn_Ga(-2)", "binding_eV": {"HSE06": -0.6}}], "between_neutral_defects_in_HSE06": {"binding_eV": {"HSE06": 0.13}, "with_their_carriers_in_the_crystal": ["Si_As(-1)", "Zn_Ga(-1)"]}, "further_apart_in_r2SCAN": {"charge": -2, "about": "Some pairings beyond nearest neighbours, on the nearest pair's kinds of site, each relaxed once at its spin, with no search. A negative energy means that it's bound more strongly.", "pairings": [{"sites_apart_Å": 4.7, "energy_above_the_nearest_pair_eV": {"r2SCAN": -0.34}}]}}, "stable_charges_in_HSE06": [0, -1, -2], "charge_transition_levels": [{"transition": "(0/-1)", "above_valence_band_eV": {"HSE06": 0.14, "r2SCAN": 0.06, "r2SCAN_in_the_large_cell": 0.11}, "below_conduction_band_in_HSE06_eV": 1.2}, {"transition": "(-1/-2)", "above_valence_band_eV": {"HSE06": 0.58, "r2SCAN": 0.4, "r2SCAN_in_the_large_cell": 0.43}, "below_conduction_band_in_HSE06_eV": 0.77}], "parts_alone": {"Si_As": {"stable_charges_in_HSE06": [-1], "charge_transition_levels": []}, "Zn_Ga": {"stable_charges_in_HSE06": [-1], "charge_transition_levels": []}}, "states": [{"method": "HSE06, with r²SCAN's change to the finer mesh in its energy", "charge": 0, "stable_for_fermi_levels_eV": [0.0, 0.14], "net_spin_μB": 0, "structure": "One Si lies on a 4-fold site of As, with 3 Ga at 2.39 Å and 1 Zn at 2.82 Å. One Zn lies on a 4-fold site of Ga, with 3 As at 2.40 to 2.41 Å and 1 Si at 2.82 Å. Those two atoms are 2.82 Å apart.", "energy_eV": {"HSE06": 4688.367}, "of_which_Kumagai_Oba_correction_eV": 0, "nearest_atoms": ["Si 0.82 0.81 0.82", "Zn -0.82 -0.81 -0.82", "Ga 2.10 -0.75 2.10", "Ga 2.08 2.08 -0.77", "Ga -0.77 2.08 2.08", "As -2.10 0.76 -2.10", "As -2.09 -2.09 0.78", "As 0.78 -2.09 -2.09"]}, {"method": "HSE06, with r²SCAN's change to the finer mesh in its energy", "charge": -1, "stable_for_fermi_levels_eV": [0.14, 0.58], "net_spin_μB": 1, "structure": "One Zn lies on a 4-fold site of Ga, with 3 As at 2.43 Å and 1 Si at 2.55 Å. One Si lies on a 4-fold site of As, with 3 Ga at 2.38 Å and 1 Zn at 2.55 Å. Those two atoms are 2.55 Å apart. Its largest moments, in μB, are 0.37 on Si and 0.14 on Zn.", "energy_eV": {"HSE06": 4688.511}, "of_which_Kumagai_Oba_correction_eV": 0.12, "nearest_atoms": ["Zn -0.74 -0.73 -0.74", "Si 0.74 0.73 0.74", "Ga 2.08 -0.70 2.08", "Ga -0.71 2.07 2.07", "Ga 2.07 2.07 -0.72", "As -2.11 0.73 -2.11", "As -2.10 -2.10 0.74", "As 0.74 -2.10 -2.10"]}, {"method": "HSE06, with r²SCAN's change to the finer mesh in its energy", "charge": -2, "stable_for_fermi_levels_eV": [0.58, 1.35], "net_spin_μB": 0, "structure": "One Si lies on a 4-fold site of As, with 1 Zn at 2.35 Å and 3 Ga at 2.36 Å. One Zn lies on a 4-fold site of Ga, with 1 Si at 2.35 Å and 3 As at 2.46 Å. Those two atoms are 2.35 Å apart.", "energy_eV": {"HSE06": 4689.091}, "of_which_Kumagai_Oba_correction_eV": 0.408, "nearest_atoms": ["Si 0.68 -0.68 -0.68", "Zn -0.68 0.68 0.68", "Ga -0.64 -2.07 -2.06", "Ga 2.07 0.64 -2.06", "Ga 2.06 -2.06 0.64", "As 0.68 2.13 2.12", "As -2.13 -0.68 2.12", "As -2.12 2.12 -0.68"]}], "search": {"charges_tried": [-4, -3, -2, -1, 0, 1, 2], "r2SCAN_relaxations_in_the_small_cell": 263, "r2SCAN_relaxations_in_the_main_cell": 15, "HSE06_relaxations": 6}, "host_crystal": {"lattice": "relaxed in r²SCAN", "primitive_cell_Å": ["2.8335 -2.8335 0.0000", "-2.8335 0.0000 -2.8333", "2.8335 2.8335 0.0000"], "atoms_Å": ["Ga 0.0000 0.0000 0.0000", "As 1.4167 -1.4167 -1.4167"], "static_permittivity_in_r2SCAN_xx_yy_zz": [13.6, 13.6, 13.6], "supercells": {"small": {"atoms": 64, "nearest_image_Å": 11.3}, "main": {"atoms": 216, "nearest_image_Å": 17.0, "matrix": [[3, 6, 3], [3, 0, 3], [3, 0, -3]], "k_point": [0.23, -0.23, -0.25]}, "large": {"atoms": 440, "nearest_image_Å": 23.7}}}, "run_times": ["search of many r²SCAN relaxations, four at a time, in the small cell, 11 runs (64 atoms): 625 to 2,465 s each on 16 vCPUs (AMD EPYC).", "r²SCAN relaxation, in the main cell: 72 s on 32 vCPUs (AMD EPYC).", "r²SCAN relaxation, in the main cell, 16 runs: 7 to 12 s each on one H100.", "HSE06 band edges, in the primitive cell (2 atoms): 15 s on 32 vCPUs (AMD EPYC).", "r²SCAN band edges, in the primitive cell, 2 runs (2 atoms): 6 to 25 s each on 32 vCPUs (AMD EPYC).", "HSE06 relaxation, in the main cell, 7 runs: 16 to 46 s each on one H100.", "r²SCAN single point, in the main cell on 2×2×2 k-points: 273 s on 32 vCPUs (AMD EPYC).", "r²SCAN single point, in the main cell on 2×2×2 k-points, 10 runs: 11 to 21 s each on one H100.", "r²SCAN single point, in the main cell, 3 runs: 5 to 8 s each on one H100.", "r²SCAN relaxation, in the large cell, 4 runs: 14 to 32 s each on one H100."]}